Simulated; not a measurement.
{"formula": "Ba5SrMg6", "space_group": "Immm", "property": "plasma frequency and Fermi velocity", "method": {"name": "r²SCAN", "program": "The DFT code and BoltzTraP2 26.3.1", "known_error": "In our tests on 28 metals, its plasma frequencies missed the measured ones by 13% in the median and were mostly too high, most of all in the magnets Fe and FeSn, at 1.7 and 2.6 times the measured."}, "notes": ["BoltzTraP2 interpolated the bands from 10774 irreducible k-points. The sums over the Fermi surface are at 300 K, without spin–orbit coupling. The plasma frequency is Drude's, unscreened. All electrons are taken to have one mean free path λ, which isn't calculated. Correlations that make electrons heavier are left out."], "structure": {"cell": {"a": 6.157, "b": 8.662, "c": 18.491}, "sites": [["Ba", "2a", 0, 0, 0], ["Ba", "4i", 0, 0, 0.3296], ["Ba", "4j", 0.5, 0, 0.1648], ["Sr", "2d", 0.5, 0, 0.5], ["Mg", "4h", 0, 0.2337, 0.5], ["Mg", "8l", 0, 0.258, 0.1633]], "relaxed_in": "r²SCAN", "starting_structure": "a calculated one from the Alexandria database"}, "values": {"plasma_frequency_eV": 3.09, "rms_fermi_velocity_1e5_m_per_s": 4.37, "resistivity_times_mean_free_path_1e-16_ohm_m2": 23.8, "lowest_plasma_frequency_eV": 3.03, "highest_plasma_frequency_eV": 3.13, "resistivity_times_mean_free_path_along_best_axis_1e-16_ohm_m2": 22.8, "resistivity_times_mean_free_path_along_worst_axis_1e-16_ohm_m2": 24.9}, "ground_state": {"method": "r²SCAN", "program": "dft", "energy_above_hull_meV_per_atom": 31, "magnetic_order": "none"}, "notes_on_the_results": {"notes": ["The plasma frequency is 3.13 eV along a, 3.12 along c and 3.03 along b, with a root mean square of 3.09. On their own k-mesh, these sums have 0.79 states per eV and atom at the Fermi level.", "The resistivity times λ is 22.8 × 10⁻¹⁶ Ω m² along a, 23.8 along c and 24.9 along b, with a harmonic mean of 23.8."]}, "run_times": {"this_property": ["r²SCAN single point with band energies, 18 runs (12 atoms, 120 k-points): from 11 s (bands at 31 k-points) to 1.7 min (bands at 2,155 k-points) on 16 vCPUs (AMD EPYC), summing to 15 min.", "BoltzTraP2, band interpolation and Boltzmann transport, 5 runs (12 atoms, 10 bands): from 3 s (31 irreducible k-points) to 10 s (1,331 irreducible k-points) on 4 vCPUs (AMD EPYC), summing to 25 s.", "BoltzTraP2, band interpolation and Boltzmann transport, 2 runs (12 atoms, 10 bands): 42 s (4,098 irreducible k-points) and 7.9 min (10,774 irreducible k-points) on 32 vCPUs (AMD EPYC).", "Together these used 8.7 vCPU-hours."]}}